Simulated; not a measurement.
{"material": "amorphous Ge₁₅S₄₀Te₂₉Se₁₆", "nominal_atomic_percent": {"Ge": 15.0, "S": 40.0, "Se": 16.0, "Te": 29.0}, "how_its_cells_were_made": "A learned potential (a NEP) cooled 6 melts of about 100 atoms (starting temperature 1200 K) at 0.7 K/ps, under 0.3 GPa, and another, PET-MAD, annealed them. VASP, in r²SCAN+rVV10 without spin, then relaxed each glass's atoms and volume at 0 K. The melts were cooled under a load, which was chosen to bring six trial glasses near their measured densities. So fast a quench leaves more disorder than a real glass has, and the composition may really crystallise or unmix.", "cell": "Number 5 of 6. One cell's values scatter about the glass's.", "atoms_in_the_cell": {"Ge": 15, "S": 40, "Se": 16, "Te": 29}, "structure": {"method": "A learned potential's quench, last relaxed in r²SCAN+rVV10 by our DFT code.", "cubic_cell_side_angstrom": 14.355, "positions_angstrom": {"Ge": [[6.63, 11.97, 6.78], [8.95, 4.74, 3.08], [7.55, 1.53, 11.18], [7.94, 8.76, 6.3], [5.2, 6.61, 6.8], [6.42, 4.41, 9.35], [2.73, 10.83, 13.89], [1.67, 6.86, 5.54], [7.28, 12.45, 3.48], [9.13, 4.65, 11.57], [7.93, 12.67, 9.91], [5.6, 6.78, 14.28], [8.47, 6.36, 0.17], [3.61, 9.03, 1.64], [5.96, 9.13, 8.92]], "S": [[2.49, 11.03, 11.69], [7.3, 8.18, 13.91], [10.13, 5.96, 13.1], [11.18, 8.5, 6.59], [9.47, 3.41, 6.32], [5.4, 1.67, 6.2], [9.74, 7.93, 5.26], [1.67, 9.11, 0.48], [3.71, 10.34, 3.46], [6.09, 11.85, 11.01], [4.46, 7.47, 8.75], [6.63, 4.96, 7.21], [9.23, 6.79, 2.23], [8.71, 2.77, 12.65], [6.79, 4.9, 0.06], [7.38, 5.81, 10.8], [7.9, 8.15, 8.42], [1.09, 7.33, 3.41], [2.21, 12.71, 0.71], [9.1, 14.27, 10.9], [4.28, 6.86, 12.51], [7.31, 13.68, 8.01], [12.31, 1.47, 11.23], [9.07, 13.42, 4.34], [8.5, 10.91, 6.3], [0.06, 4.83, 10.51], [6.12, 8.0, 5.28], [5.03, 10.74, 7.71], [10.75, 4.16, 10.12], [9.81, 3.43, 1.54], [6.26, 9.81, 11.05], [4.37, 4.21, 10.25], [10.22, 4.77, 5.05], [7.47, 2.47, 9.15], [9.44, 11.03, 9.66], [5.59, 12.68, 4.96], [4.8, 10.25, 0.14], [7.5, 10.27, 3.0], [5.79, 0.69, 12.11], [9.42, 10.44, 11.64]], "Se": [[10.25, 14.22, 1.08], [6.74, 4.32, 3.74], [13.29, 13.89, 11.19], [12.6, 9.85, 5.58], [4.56, 6.92, 2.03], [11.18, 11.15, 2.42], [14.23, 5.73, 6.63], [2.66, 5.49, 13.17], [0.54, 11.84, 1.96], [6.17, 13.47, 1.6], [3.6, 5.47, 5.47], [11.65, 7.88, 10.18], [2.17, 8.89, 6.61], [13.96, 12.91, 7.25], [1.02, 14.04, 9.98], [12.25, 8.2, 0.15]], "Te": [[1.61, 10.37, 4.57], [13.84, 8.46, 9.04], [9.6, 1.31, 3.09], [9.09, 10.51, 1.18], [11.04, 1.4, 6.62], [3.93, 0.91, 7.93], [1.32, 5.09, 2.4], [6.27, 2.0, 2.53], [13.23, 2.39, 8.0], [12.39, 2.41, 4.0], [14.11, 14.07, 3.16], [12.56, 8.99, 2.58], [13.0, 4.46, 2.02], [1.17, 6.97, 10.67], [11.04, 11.67, 12.93], [4.07, 1.72, 4.14], [12.69, 2.56, 13.52], [13.76, 5.04, 12.87], [10.76, 6.03, 8.65], [7.96, 14.29, 14.24], [11.9, 12.32, 6.0], [2.4, 2.14, 0.87], [1.18, 14.19, 5.47], [0.46, 3.28, 5.94], [3.75, 3.08, 12.98], [2.81, 3.28, 8.62], [2.98, 13.42, 11.39], [0.47, 0.69, 13.94], [13.18, 9.96, 12.94]]}}, "density": {"method": "The volume that VASP's r²SCAN+rVV10 gave after the learned potential's quench.", "known_error": "It was about 4% under the measured density in 32 chalcogenide glasses and films.", "g_per_cm3": 4.12}, "thermal_conductivity": {"method": "Calculated by the harmonic theory of Allen and Feldman, in r²SCAN+rVV10 without spin, by our plane-wave PAW DFT code. That relaxed the cell's atoms again at its volume, to 0.003 eV/Å, and found its force constants by perturbation theory, at 300 eV and Γ. They were interpolated to 4×4×4 wavevectors, with the long-ranged forces of the Born charges. A mode's diffusivity sums its couplings to the others by the heat flux, and we gave that sum's delta function a Gaussian's standard deviation of 0.44 meV, which is four spacings of the lower half of the modes. The modes have Bose–Einstein statistics, and the structure is frozen at every temperature. Anharmonicity, the long free paths of sound waves, any electrons' heat and a film's interfaces are left out.", "known_error": "It usually reads low, and it failed its check on changes. For about 35 chalcogenide glasses and films at room temperature, it gave a median of about 0.75 of the measured value, and 0.6 to 1.15 for eight in ten. Most bulk selenides read about 0.7, as did Ge₂Sb₂Te₅, the best-measured film, while one laboratory's films and two Te-rich glasses mostly read high. It followed the changes among bulk Ge–Ga–Se glasses, but among like tellurides it did worse than assuming none. Other temperatures are unchecked, and many such glasses soften or crystallise below 600 K.", "cautions": ["Some of these results are doubtful; see the notes after them."], "at_300_k_w_per_m_k": 0.149, "along_x_y_and_z_at_300_k_w_per_m_k": [0.123, 0.167, 0.156], "by_temperature_w_per_m_k": {"100 K": 0.133, "150 K": 0.142, "200 K": 0.145, "250 K": 0.147, "300 K": 0.149, "400 K": 0.15, "500 K": 0.15, "600 K": 0.151}, "notes_on_the_results": {"cautions": ["In this cell, some interpolated modes away from Γ are imaginary, and are left out."]}}, "dielectric_response": {"method": "Perturbation theory in r²SCAN+rVV10 by our DFT code, on one shifted k-point, with the ions' part from the harmonic modes at Γ. One soft mode can dominate that part in a cell.", "known_error": "These weren't checked against measurements, and defect levels in a quenched cell's gap can inflate them. In 99 chalcogenide cells the electronic constant was a median 6% above that of a method in VASP, and the static one 9%. In this cell, the program warned that the k-points may be too few for this response.", "electronic_dielectric_constant": 8.41, "static_dielectric_constant": 14.6, "mean_born_charges_e": {"Ge": 2.85, "S": -1.33, "Se": -0.65, "Te": 0.72}}, "run_times": ["r²SCAN+rVV10 relaxation, perturbation theory with a field and Allen–Feldman sums in our DFT code (100 atoms): 906 s on 16 vCPUs (AMD EPYC)."]}